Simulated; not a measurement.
{"formula": "Hf4NiGa", "space_group": "I422", "property": "plasma frequency and Fermi velocity", "method": {"name": "r²SCAN", "program": "The DFT code and BoltzTraP2 26.3.1", "known_error": "In our tests on 28 metals, its plasma frequencies missed the measured ones by 13% in the median and were mostly too high, most of all in the magnets Fe and FeSn, at 1.7 and 2.6 times the measured."}, "notes": ["BoltzTraP2 interpolated the bands from 196 irreducible k-points. The sums over the Fermi surface are at 300 K, without spin–orbit coupling. The plasma frequency is Drude's, unscreened. All electrons are taken to have one mean free path λ, which isn't calculated. Correlations that make electrons heavier are left out."], "caution": "The crystal's structure or ground state is in some doubt; see the notes after the results.", "values": {"plasma_frequency_eV": 3.04, "rms_fermi_velocity_1e5_m_per_s": 2.61, "resistivity_times_mean_free_path_1e-16_ohm_m2": 15.8, "lowest_plasma_frequency_eV": 2.3, "highest_plasma_frequency_eV": 4.14, "resistivity_times_mean_free_path_along_best_axis_1e-16_ohm_m2": 9.47, "resistivity_times_mean_free_path_along_worst_axis_1e-16_ohm_m2": 23.6}, "structure": {"cell": {"a": 6.582, "c": 5.169}, "sites": [["Hf", "8j", 0.1579, 0.6579, 0.25], ["Ni", "2a", 0, 0, 0], ["Ga", "2b", 0, 0, 0.5]], "relaxed_in": "r²SCAN", "starting_structure": "a calculated one from the Open Quantum Materials Database"}, "ground_state": {"method": "r²SCAN", "program": "dft", "energy_above_hull_meV_per_atom": 54, "magnetic_order": "none"}, "notes_on_the_results": {"notes": ["The plasma frequency is 2.30 eV in the ab plane and 4.14 along c, with a root mean square of 3.04. On their own k-mesh, these sums have 0.97 states per eV and atom at the Fermi level.", "The resistivity times λ is 23.6 × 10⁻¹⁶ Ω m² in the ab plane and 9.47 along c, with a harmonic mean of 15.8.", "The remaining notes are on the crystal's structure and ground state.", "Another structure of this formula, one from Alexandria in space group P4/mcc, lies 28 meV per atom below the crystal."]}, "run_times": {"this_property": ["r²SCAN single point with band energies, 3 runs (6 atoms, 360 k-points): from 43 s (bands at 75 k-points) to 2.0 min (bands at 320 k-points) on 4 vCPUs (Intel Xeon), summing to 3.6 min.", "BoltzTraP2, band interpolation and Boltzmann transport, 2 runs (6 atoms, 6 bands): 5 s (75 irreducible k-points) and 5 s (196 irreducible k-points) on 4 vCPUs (AMD EPYC).", "Together these used 15 vCPU-minutes."]}}